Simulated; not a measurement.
{"step": "Ir(MeCp)(chd)* → Ir(cyclo[CH2CHCHCHCHCH])(MeCp)* + H*", "covered_by": "O*, 12 in the cell, or 7.4 a nm²", "abbreviations": {"MeCp": "methylcyclopentadienyl, C6H7", "chd": "1,3-cyclohexadiene, C6H8"}, "face": "Ir(111)", "about": "Part of a network of reactions for the thermal atomic layer deposition of Ir on itself. The slab was cut from the crystal at rev-vdW-DF2's lattice (a = 3.859 Å), and is 11.1 Å thick, with its lowest 67% of atoms held. In rev-vdW-DF2's tests of this slab with Cl, CO and an adatom, a finer k-mesh than the energies' moved an energy of adsorption by up to 0.02 eV (1.0%), a wider cell (where the site was the same) by 0.05 eV (2.3%), and more held layers by 0.06 eV (2.9%), where the percentages are of those energies' mean size.", "method": "Plane-wave PAW DFT in our DFT code. rev-vdW-DF2 made the structures and vibrations, from starts that learned potentials proposed, and r²SCAN+rVV10, optB88-vdW and RPBE are single points on those structures. optB88-vdW is close kin to rev-vdW-DF2, so their agreement shows little. RPBE has no dispersion, so it binds large fragments too weakly, to the slab and to each other. A star marks what is adsorbed. Energies are electronic, with no zero-point energy unless they say so. PET-MAD ran with D3 dispersion. The slab is Ir150, with its lowest 100 atoms held, in a cell of 1.61 nm² by 32.5 Å, with a dipole correction. Its k-mesh is 2×2 shifted for structures and 3×3 shifted for energies, which are extrapolated from a Gaussian smearing of 0.2 eV. Each energy had a search for lower electronic states. rev-vdW-DF2's also tested for a magnet, and the other methods have spin only where it found one. In a bond or a structure the slab's atoms are marked (s) and the layer's (l), and z is from the slab's highest atom under the layer alone. Atoms count as bonded within 1.22 times the sum of their covalent radii plus 0.1 Å, and hollows of different stacking aren't told apart. Wavenumbers are with the slab held still, so by the reduced mass the stretch of a bond to one of its atoms is too low, by up to about half where that atom is much the lighter. The layer is held still too, so the stretch of a heavy atom's bond to one of its light atoms can be several times too low. The layer's copies are spectators, and whatever the equation names is added to them. Every structure has that same count, which stay whole on the slab but are arranged anew, and its energy is taken against the layer alone, as its own search arranged it, which needn't be the lowest way. What is added can squeeze the spectators into the rest of a small cell, which can cost more than on a wide face at this coverage. Only a metal atom that is added, bare or in a complex, may bond to spectators, and not if one of its ligands is their like. Any other bond to one counts as another species, and so as another step. Whether such a layer would form, or last at a process's temperature, isn't tested here. Each reactant and product is at its lowest found, in a cell of its own with the whole layer. But Ir(MeCp)(chd)* was sought by landing the free molecule, so a lower form may lie behind a barrier. A path may pass through such a form, and the values still count from the given one.", "the_layer_alone_in_rev-vdW-DF2": {"copies_by_their_bonds": {"O to 3 Ir": 12}}, "search": "The learned potential PET-MAD began 18 scans and 40 guesses with the bonds half made, tried tops in 64 further arrangements of the spectators, and refined the lowest. DFT tried 3 of its lowest paths, and a lower one may exist. Moves between sites, of the spectators too, are taken to be faster than the step.", "known_errors": ["Against 15 barriers of small molecules on Ru, Rh, Ir and NiAl, derived from measurements (three are those of functionals that match molecular beams, one of them RPBE), the mean absolute error was 0.41 eV (46% of the mean size) in rev-vdW-DF2, 0.50 (55%) in r²SCAN+rVV10, 0.35 (39%) in optB88-vdW and 0.16 (18%) in RPBE. On average rev-vdW-DF2 put the 7 from the gas 0.56 eV (77%) too low, the 5 splittings on the surface 0.29 eV (31%) too low and the 3 recombinations 0.28 eV (22%) too high. In rev-vdW-DF2, 29 differences between them of over 0.2 eV (0.87 on average) were 58% off, and 86% had the right sign. So rev-vdW-DF2 missed our pass mark (0.2 eV and 25%, with differences under 50% off and 85% right in sign). RPBE met it. Trends between faces are barely tested. No measured case had a halogen, a precursor or a large ligand, or was on Mo or a silicide.", "In all 26 whole reactions that were checked against tabulated enthalpies (of metal halides, carbonyls and RuO₄), all four methods put the way from the gaseous precursor to the film too far uphill, by a mean 1.6 to 1.9 eV a molecule (47% to 57% of the mean size). Their spread doesn't show this error, and how it's shared among the steps is unknown.", "That check is of clean faces. Among spectators only two values were checked, water's binding among O on Ru and CO's barrier to burning among O on Rh (with 0.44 of a layer, against the measured 0.5), and the mean absolute error was 0.18 eV (20% of the mean size) in rev-vdW-DF2, 0.33 (37%) in r²SCAN+rVV10, 0.18 (21%) in optB88-vdW and 0.27 (30%) in RPBE. These are too few for a pass.", "A lower arrangement may exist. A fragment that is no step's reactant has seldom had such a start.", "Of 161 random states and tops on covered faces, a search twice as long from another seed found one lower by over 0.1 eV for 29 (18%), by 1.12 eV at most, and only a higher one for 25. It found one for 1 of the 2 that had none.", "In 14 random cases with no spin in the narrower cells, VASP's r²SCAN+rVV10 gave the saddles' heights over their two ends within 0.008 eV of this program's on average (1.0% of their mean size), and 0.04 eV at worst."], "outcome": "The top is a saddle that was converged on DFT's forces, with a negative curvature along its mode. DFT relaxations from its two sides gave the structures before and after it. Those could stop at 0.05 eV/Å, so either may be a shelf and no true minimum.", "top_above_the_reactants_eV": {"covered": {"rev-vdW-DF2": 0.32, "r²SCAN+rVV10": 0.36, "optB88-vdW": 0.32, "RPBE": 0.1, "range": "0.26 eV, 95% of their mean size (0.04 eV without RPBE)"}, "clean": {"rev-vdW-DF2": 0.49, "r²SCAN+rVV10": 0.63, "optB88-vdW": 0.49, "RPBE": 0.03}}, "top_above_the_free_molecule_eV": {"covered": {"rev-vdW-DF2": -0.78, "r²SCAN+rVV10": -1.06, "optB88-vdW": -0.92, "RPBE": 0.68, "range": "1.74 eV, 202% of their mean size (0.28 eV without RPBE)", "signs": "differ, but only by RPBE's"}, "clean": {"rev-vdW-DF2": -0.69, "r²SCAN+rVV10": -0.94, "optB88-vdW": -0.78, "RPBE": 0.57}}, "rise_of_the_top_from_the_clean_face_eV": {"rev-vdW-DF2": -0.09, "r²SCAN+rVV10": -0.12, "optB88-vdW": -0.14, "RPBE": 0.11, "range": "0.25 eV, 217% of their mean size (0.05 eV without RPBE)", "signs": "differ, but only by RPBE's"}, "rates": {"about": "By transition-state theory, at kT/h over the highest in free energy of the top and the two sides, with no tunnelling, diffusion or count of equivalent paths. Where two fragments meet, a constant is per site, and is to be multiplied by both coverages. The adsorbate's atoms vibrate harmonically on a rigid slab, with imaginary modes and those under 50 cm⁻¹ raised to that, which understates the entropy of what is loosely bound. They leave out the layer's own vibrations and the entropy of its arrangements. The products apart have no energy here, so no rise to them is counted.", "°C": [200, 300, 400], "forward": {"rev-vdW-DF2_zero_point_change_to_the_top_eV": -0.1, "rev-vdW-DF2_prefactor_over_the_top_at_300_°C_per_s": "1.0e+13", "log10_rate_constant_per_s": {"rev-vdW-DF2": [10.6, 11.1, 11.4], "r²SCAN+rVV10": [10.2, 10.7, 11.1], "optB88-vdW": [10.6, 11.0, 11.4], "RPBE": [12.9, 13.0, 13.1], "range": [2.7, 2.3, 2.0], "range_without_RPBE": [0.4, 0.4, 0.3]}}, "from_the_gas": {"about": "Of an ideal gas that is trapped at every collision, and then either leaves or takes this step, on 15 sites a nm². It assumes a free way to where the path begins, which may be a ready hole in the layer, so the real chance may be orders of magnitude lower.", "collisions_per_site_and_s_at_10_Pa": [4300.0, 3900.0, 3600.0], "log10_chance_per_collision_if_the_way_in_is_free": {"rev-vdW-DF2": [0.0, 0.0, 0.0], "r²SCAN+rVV10": [0.0, 0.0, 0.0], "optB88-vdW": [0.0, 0.0, 0.0], "RPBE": [-11.7, -10.5, -9.5], "range": [11.7, 10.5, 9.5], "range_without_RPBE": [0.0, 0.0, 0.0]}}}, "in_rev-vdW-DF2": {"apart": {"Ir(MeCp)(chd)*": "C to 1 Ir"}, "along_the_path": {"before": {"eV_against_the_top_on_the_structures_mesh": -0.14, "parting_C24–H26_Å": 1.19, "bonded": "H to 1 Ir"}, "top": {"eV_against_the_top_on_the_structures_mesh": 0.0, "parting_C24–H26_Å": 1.52, "bonded": "H to 1 Ir"}, "after": {"eV_against_the_top_on_the_structures_mesh": -0.56, "parting_C24–H26_Å": 3.19, "bonded": "H to 1 Ir"}}, "at_the_top": {"bonds_to_the_slab_Å": {"H26–Ir(s)": [1.69]}, "own_bonds_Å": {"Ir1–C6": 2.25, "C2–C6": 1.49, "Ir1–C7": 2.2, "C6–C7": 1.44, "Ir1–C9": 2.19, "C7–C9": 1.44, "Ir1–C11": 2.2, "C9–C11": 1.44, "Ir1–C13": 2.23, "C6–C13": 1.44, "C11–C13": 1.44, "Ir1–C15": 2.17, "Ir1–C17": 2.17, "C15–C17": 1.43, "Ir1–C19": 2.2, "C17–C19": 1.43, "C19–C21": 1.51, "C21–C24": 1.52, "Ir1–C27": 2.15, "C15–C27": 1.44, "C24–C27": 1.43}, "bader_charge_e": 0.67, "bader_charges_e": {"Ir1": 0.55, "C2": 0.04, "C6": -0.06, "C7": -0.1, "C9": -0.1, "C11": -0.1, "C13": -0.08, "C15": -0.08, "C17": -0.08, "C19": -0.08, "C21": 0.08, "C24": -0.04, "C27": -0.1}, "work_function_eV": {"the_layer_alone": 6.26, "with_it": 4.07}, "wavenumbers_cm-1": "477i 15 27 34 39 47 64 87 131 139 162 198 239 298 333 343 366 377 407 440 479 543 567 568 597 601 616 692 789 815 815 828 849 869 881 889 892 896 910 927 943 960 971 997 1009 1014 1022 1027 1040 1074 1111 1122 1183 1215 1216 1282 1293 1322 1348 1363 1368 1373 1387 1416 1420 1433 1440 1441 1459 1579 2898 2943 2980 3002 3006 3030 3054 3068 3095 3104 3126 3138 3149 3161", "to_the_nearest_spectators_Å": ["H16–O(l) 2.44", "H3–O(l) 2.50", "H25–O(l) 2.59"], "structure_Å": "Ir1 0.00 0.00 4.97; C2 -2.87 -1.64 4.37; H3 -3.06 -1.08 3.44; H4 -2.36 -2.58 4.12; H5 -3.85 -1.89 4.81; C6 -2.07 -0.82 5.34; C7 -2.06 0.61 5.44; H8 -2.61 1.28 4.78; C9 -1.19 1.01 6.51; H10 -1.00 2.03 6.84; C11 -0.62 -0.19 7.07; H12 0.07 -0.24 7.90; C13 -1.17 -1.31 6.35; H14 -0.93 -2.35 6.52; C15 1.02 -0.98 3.33; H16 0.78 -2.00 3.00; C17 1.95 -0.73 4.38; H18 2.42 -1.56 4.91; C19 2.09 0.64 4.78; H20 2.65 0.85 5.70; C21 2.07 1.71 3.71; H22 2.92 1.63 3.01; H23 2.09 2.71 4.15; C24 0.74 1.49 3.00; H25 -0.01 2.28 2.99; H26 1.17 1.90 1.59; C27 0.28 0.14 2.84; H28 -0.63 -0.04 2.25; Ir(s) 1.29 1.99 -0.09; O(l) -0.19 -3.41 1.27; O(l) -4.26 -1.10 1.25; O(l) -1.41 3.59 1.24"}}, "notes": ["In RPBE the reactant lies above the free molecule at this structure, so barriers and rates from that state mean little there."], "doubts": ["The barrier to getting through the layer from the gas has no estimate here, and may be what limits this step.", "Some of these results are doubtful; see the notes after them."], "notes_on_the_results": {"doubts": ["In rev-vdW-DF2 2 of 4 starts of Ir(MeCp)(chd)* didn't stay as they were. The lowest of those became IrH(cyclo[CCHCH2CH2CHCH])(MeCp)*, 0.31 eV below the given state, which may be short-lived."]}, "run_times": ["a search for a fragment's layers with the learned potential PET-MAD (179 atoms): 2,130 s on 16 vCPUs (AMD EPYC).", "anneals by molecular dynamics, and relaxations with a learned potential, and not DFT (162 atoms): 146 s on one shared H100.", "relaxations with a learned potential, and not DFT (162 atoms): 1 s on one shared H100.", "rev-vdW-DF2 relaxation of a slab in our DFT code, 4 runs (162 atoms): 179 to 242 s each on 16 vCPUs (AMD EPYC).", "a run of our DFT code that needed more memory, 3 runs (162 to 190 atoms): 199 to 466 s each on 16 vCPUs (AMD EPYC).", "rev-vdW-DF2 single point on a slab in our DFT code, with a search for lower electronic states, 3 runs (162 to 190 atoms): 723 to 1,741 s each on 32 vCPUs (AMD EPYC, Intel Xeon).", "a search for a fragment's poses with the learned potential PET-MAD (178 atoms): 1,003 s on 16 vCPUs (AMD EPYC).", "a search for a step's saddles with the learned potential PET-MAD, 2 runs (178 to 190 atoms): 1,805 to 1,898 s each on 16 vCPUs (AMD EPYC, Intel Xeon).", "a search for a fragment's poses among spectators with the learned potential PET-MAD (190 atoms): 1,055 s on 16 vCPUs (Intel Xeon).", "rev-vdW-DF2 search for a saddle and its ends in our DFT code, with the learned potential PET-MAD choosing the steps (190 atoms): 11,435 s on 16 vCPUs (Intel Xeon).", "r²SCAN+rVV10 single point on a slab in our DFT code, with a search for lower electronic states, 2 runs (162 to 190 atoms): 879 to 968 s each on 16 vCPUs (AMD EPYC).", "optB88-vdW single point on a slab in our DFT code, with a search for lower electronic states, 2 runs (162 to 190 atoms): 267 to 390 s each on 16 vCPUs (AMD EPYC, Intel Xeon).", "RPBE single point on a slab in our DFT code, with a search for lower electronic states, 2 runs (162 to 190 atoms): 201 to 216 s each on 16 vCPUs (AMD EPYC).", "rev-vdW-DF2 single point on a slab in our DFT code, with a search for lower electronic states (162 atoms): 91 s on 16 vCPUs (AMD EPYC).", "rev-vdW-DF2 force constants of an adsorbate by finite differences in our DFT code, 5 runs (190 atoms): 2,307 to 9,197 s each on 16 vCPUs (AMD EPYC, Intel Xeon)."]}